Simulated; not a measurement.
{"formula": "Sc3ZnAl2", "space_group": "P4/mmm", "property": "plasma frequency and Fermi velocity", "method": {"name": "r²SCAN", "program": "The DFT code and BoltzTraP2 26.3.1", "known_error": "In our tests on 28 metals, its plasma frequencies missed the measured ones by 13% in the median and were mostly too high, most of all in the magnets Fe and FeSn, at 1.7 and 2.6 times the measured."}, "notes": ["BoltzTraP2 interpolated the bands from 1125 irreducible k-points. The sums over the Fermi surface are at 300 K, without spin–orbit coupling. The plasma frequency is Drude's, unscreened. All electrons are taken to have one mean free path λ, which isn't calculated. Correlations that make electrons heavier are left out."], "structure": {"cell": {"a": 3.315, "c": 10.359}, "sites": [["Sc", "1a", 0, 0, 0], ["Sc", "2g", 0, 0, 0.341], ["Zn", "1d", 0.5, 0.5, 0.5], ["Al", "2h", 0.5, 0.5, 0.1715]], "relaxed_in": "r²SCAN", "starting_structure": "a calculated one from the Alexandria database"}, "values": {"plasma_frequency_eV": 3.39, "rms_fermi_velocity_1e5_m_per_s": 4.13, "resistivity_times_mean_free_path_1e-16_ohm_m2": 19.2, "lowest_plasma_frequency_eV": 2.8, "highest_plasma_frequency_eV": 3.65, "resistivity_times_mean_free_path_along_best_axis_1e-16_ohm_m2": 16.6, "resistivity_times_mean_free_path_along_worst_axis_1e-16_ohm_m2": 27.9}, "ground_state": {"method": "r²SCAN", "program": "dft", "energy_above_hull_meV_per_atom": 0, "magnetic_order": "none"}, "notes_on_the_results": {"notes": ["The plasma frequency is 3.65 eV in the ab plane and 2.80 along c, with a root mean square of 3.39. On their own k-mesh, these sums have 0.49 states per eV and atom at the Fermi level.", "The resistivity times λ is 16.6 × 10⁻¹⁶ Ω m² in the ab plane and 27.9 along c, with a harmonic mean of 19.2."]}, "run_times": {"this_property": ["r²SCAN single point with band energies, 2 runs (6 atoms, 392 k-points): 9 s (bands at 72 k-points) and 14 s (bands at 180 k-points) on 4 vCPUs (AMD EPYC).", "r²SCAN single point with band energies, 5 runs (6 atoms, 392 k-points): from 8 s (bands at 320 k-points) to 14 s (bands at 1,125 k-points) on 16 vCPUs (AMD EPYC), summing to 46 s.", "BoltzTraP2, band interpolation and Boltzmann transport, 4 runs (6 atoms): from 5 s (6 bands, 72 irreducible k-points) to 12 s (7 bands, 1,125 irreducible k-points) on 4 vCPUs (AMD EPYC), summing to 29 s.", "Together these used 16 vCPU-minutes."]}}